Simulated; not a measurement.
{"formula": "ScHf3N", "space_group": "Pmn2_1", "property": "Bader charges", "method": {"name": "r²SCAN, with Bader's analysis of the density", "program": "our DFT code", "known_error": "In our tests on over 100 crystals, our DFT code's and VASP's mean charges of an element differed by 0.01 e in the median, and by about 0.3 e at most, in perchlorates, where our DFT code's match a calculation with all the electrons."}, "notes": ["Sites are numbered by element in the order of the structure's list, and are given only where an element's atoms differ by 0.05 e or more.", "A Bader charge is not an oxidation state: in a salt it's usually smaller, and in an alloy it also counts how the atoms share the space.", "Our own script averages the atoms' charges, and gives any maximum of the density on a bond between two like atoms of a non-metal or metalloid to those atoms.", "Electrons between the atoms, as in an electride, count as an atom's unless the density has a maximum there.", "The values leave out spin–orbit coupling."], "structure": {"cell": {"a": 6.445, "b": 5.637, "c": 5.139}, "sites": [["Sc", "2a", 0, 0.1745, 0], ["Hf", "2a", 0, 0.8295, 0.5007], ["Hf", "4b", 0.2487, 0.3516, 0.5099], ["N", "2a", 0, 0.5098, 0.7538]], "relaxed_in": "r²SCAN", "starting_structure": "a calculated one from the Alexandria database"}, "values": {"mean_charges_e": {"Sc": 1.34, "Hf": 0.23, "N": -2.03}, "charges_of_unlike_sites_e": {"Hf1": -0.15, "Hf2": 0.42}, "mean_basin_volumes_Å3": {"Sc": 12.5, "Hf": 22.9, "N": 12.1}}, "ground_state": {"method": "r²SCAN", "program": "our DFT code", "energy_above_hull_meV_per_atom": 73, "magnetic_order": "none"}, "run_times": {"this_property": ["Our DFT code, r²SCAN single point with Bader charges (10 atoms, 490 k-points): 90 s on 4 vCPUs (AMD EPYC)."]}}